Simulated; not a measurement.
{"material": "amorphous InGaZnO₄", "defect": "electrons trapped by the film itself, singly and as a closed-shell pair", "method": "These results are calculated by density functional theory, in the hybrid HSE06 unless a key names another functional. The film is modelled by 6 periodic cells, with no surface, which were chosen from 8 for a low energy and a wide gap. First the learned potential PET-MAD-S 1.6 quenched them from the melt at about 60 K/ps, with springs to keep hot anions from pairing. r²SCAN then aged each by keeping whichever of over 100 local disturbances lowered it, and r²SCAN+rVV10 relaxed it to zero stress. Plain r²SCAN then relaxed its atoms once more. Each site is one cell, with the deepest trap that was found in it at each charge. A pair can lie elsewhere than a single carrier, or switch several bonds, so U needn't be one trap's. Our plane-wave PAW DFT code relaxed each charge at fixed volume and spin, first in r²SCAN (500 eV) from distorted starts and from the neighbouring charges' structures, and then in HSE06 (450 eV) from the best of those, at the k-point (¼, ¼, ¼), with Γ too for the band edges. Spin–orbit coupling and zero-point motion are left out. Charged cells have Kumagai and Oba's correction, and vertical levels that of Gake et al., both in our own code, with the film's dielectric constants from perturbation theory in r²SCAN, at Γ in one to three of its cells.", "known_error": "In our tests, mostly on vacancies, H and main-group guests in oxides and nitrides, a site's thermodynamic level in HSE06 moved by 0.05 eV in VASP at the same structures (root mean square), by 0.2 in a cell four times as large, and by 0.2 with 60% more starts, which moved a mean of six sites by 0.1. Most hardly moved, and a few by 1 eV or more. Those starts moved HSE06's vertical levels by 0.4 eV, and formation energies in both HSE06 and r²SCAN by 0.2, apart from two sites in Si₃N₄. Where we compared them, HSE06's gaps of such cells lay from about 1.5 eV under measured ones (SiO₂ and AlN) to about 1 over (Nb₂O₅), so whether a level near an edge is in a real film's gap isn't settled.", "check_against_measurements": "In HSE06, eleven vertical levels in amorphous oxides were 0.9 eV from measured absorption, photoemission and detrapping energies (root mean square), which misses our bar of 0.6, though an absorption also has the attraction that these leave out. The error in a change was 1.2 eV, against 2.1 for predicting none. HSE06's thermodynamic levels in two silicate glasses failed against redox potentials in melts: under 80% of pairs were in order, and changes were worse than predicting none. A melt compensates each charge and these cells don't, and the errors follow the defect's charge, by about 1 eV for each unit.", "definitions": "A level is the Fermi level at which two relaxed charges are equal in energy, whatever barrier lies between them. A vertical level keeps the atoms of its first charge, and has no attraction between electron and hole. Each method's edges are its own highest filled and lowest empty levels of the same cell with nothing added. They can be tail states, and they and the film's own traps can lie on the miscoordinated atoms that a fast quench leaves. U is the level at which a charge gains an electron less that at which it loses one. A carrier counts as spread if under about half of it lies in a sphere of 15 atoms' volume. So small a cell can't hold a shallow, hydrogen-like state. A state with no unpaired electron is spin-restricted. Each method has its own state of each charge, which is the lowest that it found, except that one with a spread carrier has to be 0.7 eV lower to count. Charges that weren't tried can be lower, as the film itself can trap further carriers. A bond is any contact within 0.45 Å of the covalent radii's sum that no third atom bridges at over 80°. An atom's spin or share is that in its Voronoi cell.", "charges_tried": ["0", "−1", "−2"], "site": "5 of 6", "the_host_cells_atoms_by_number_of_bonds_in_r2scan": {"Ga": {"4": 8, "5": 6, "6": 1}, "In": {"5": 9, "6": 6}, "O": {"3": 26, "4": 33, "5": 1}, "Zn": {"4": 9, "5": 6}}, "structure_before_relaxing_made_from_the_r2scan_host": {"lattice_angstrom": [[10.6, -0.059, 0.395], [-0.066, 11.175, 0.141], [0.393, 0.138, 10.858]], "positions_angstrom": {"Ga1": [1.38, 1.58, 4.5], "Ga2": [7.53, 7.0, 7.79], "Ga3": [9.62, 3.79, 11.62], "Ga4": [6.83, 8.03, 1.94], "Ga5": [9.24, 5.79, 5.77], "Ga6": [1.79, 3.6, 10.09], "Ga7": [7.7, 9.01, 9.91], "Ga8": [8.9, 9.95, 2.84], "Ga9": [10.63, 9.94, 10.48], "Ga10": [6.16, 10.02, 4.34], "Ga11": [10.18, 0.3, 7.82], "Ga12": [4.55, 5.73, 8.02], "Ga13": [0.6, 0.94, 1.08], "Ga14": [3.79, 7.86, 2.95], "Ga15": [2.96, 10.73, 3.1], "In16": [4.74, 8.88, 8.29], "In17": [4.04, 1.18, 6.01], "In18": [5.61, 6.95, 5.17], "In19": [6.97, 5.19, 2.85], "In20": [2.23, 6.42, 6.03], "In21": [8.05, 1.34, 9.71], "In22": [6.56, 4.03, 5.97], "In23": [4.73, 2.64, 8.94], "In24": [10.04, 5.07, 8.82], "In25": [2.7, 0.05, 8.93], "In26": [8.59, 1.82, 3.44], "In27": [10.65, 8.45, 7.77], "In28": [0.81, 7.82, 3.64], "In29": [9.82, 7.12, 0.9], "In30": [0.23, 4.5, 3.02], "O31": [0.6, 2.84, 11.37], "O32": [8.21, 6.08, 9.19], "O33": [2.21, 4.14, 2.46], "O34": [0.51, 6.43, 2.05], "O35": [2.48, 11.25, 4.87], "O36": [0.88, 3.6, 8.49], "O37": [1.32, 8.24, 10.39], "O38": [10.33, 5.34, 10.89], "O39": [8.12, 6.76, 2.06], "O40": [5.58, 7.15, 3.04], "O41": [2.74, 2.77, 5.14], "O42": [0.54, 1.57, 6.31], "O43": [2.83, 6.67, 3.99], "O44": [5.39, 4.55, 9.18], "O45": [3.86, 10.44, 7.25], "O46": [8.47, 1.33, 7.61], "O47": [1.84, 1.09, 2.49], "O48": [6.68, 8.7, 5.5], "O49": [3.15, 2.37, 10.46], "O50": [8.86, 3.96, 2.55], "O51": [7.97, 11.05, 4.67], "O52": [1.2, -0.35, -0.07], "O53": [6.78, 8.56, 8.34], "O54": [3.13, 1.77, 7.86], "O55": [9.65, 8.81, 4.06], "O56": [5.58, 0.54, 4.77], "O57": [8.51, 3.34, 10.25], "O58": [6.19, 5.92, 7.02], "O59": [2.16, 9.14, 2.52], "O60": [5.65, 2.38, 6.96], "O61": [4.06, 10.01, 10.06], "O62": [4.07, 7.58, 6.56], "O63": [4.29, 9.35, 4.07], "O64": [10.51, 2.56, 4.36], "O65": [3.48, 7.29, 1.2], "O66": [7.12, 10.67, 10.28], "O67": [7.86, 2.65, 5.19], "O68": [10.95, 5.73, 5.14], "O69": [5.98, 4.92, 0.96], "O70": [9.68, 0.44, 2.34], "O71": [9.35, 9.18, 1.2], "O72": [4.34, 11.2, 1.99], "O73": [1.4, 8.38, 5.66], "O74": [4.21, 7.08, 9.25], "O75": [0.95, 6.62, 7.83], "O76": [9.0, 7.33, 6.73], "O77": [7.11, 1.85, 1.99], "O78": [5.32, 4.84, 4.45], "O79": [6.61, 8.07, 11.09], "O80": [1.01, 10.21, 8.31], "O81": [9.51, 10.02, 7.08], "O82": [9.87, 11.61, 9.85], "O83": [7.02, 9.69, 2.68], "O84": [9.47, 8.56, 9.65], "O85": [2.6, 5.19, 10.42], "O86": [4.55, 2.83, 2.53], "O87": [6.02, 1.85, 10.33], "O88": [9.13, 4.42, 7.02], "O89": [7.72, 5.6, 4.8], "O90": [3.25, 4.88, 7.04], "Zn91": [2.38, 8.95, 0.52], "Zn92": [7.26, 0.97, 6.08], "Zn93": [7.14, 4.77, 10.0], "Zn94": [3.66, 4.05, 3.83], "Zn95": [3.07, 9.4, 5.75], "Zn96": [8.57, 9.28, 5.63], "Zn97": [1.99, 3.18, 6.99], "Zn98": [5.28, 6.62, 10.97], "Zn99": [5.12, -0.26, 0.12], "Zn100": [5.55, 1.21, 2.92], "Zn101": [2.28, 5.76, 1.36], "Zn102": [5.82, 2.95, 1.01], "Zn103": [2.97, 2.49, 1.53], "Zn104": [9.54, 2.65, 6.36], "Zn105": [2.14, 6.77, 9.43]}}, "gap_in_hse06_ev": 2.5, "gap_in_r2scan_ev": 1.34, "levels": [{"charges": "0/−1", "above_valence_edge_in_hse06_ev": null, "below_conduction_edge_in_hse06_ev": null, "notes_on_hse06": ["Here there is no value, as a carrier is spread over the cell at charge −1."]}, {"charges": "−1/−2", "above_valence_edge_in_hse06_ev": null, "below_conduction_edge_in_hse06_ev": null, "notes_on_hse06": ["Here there is no value, as a carrier is spread over the cell at charge −1 and −2."]}, {"charges": "0/−2", "above_valence_edge_in_hse06_ev": null, "below_conduction_edge_in_hse06_ev": null, "notes_on_hse06": ["Here there is no value, as a carrier is spread over the cell at charge −2."]}], "states_in_hse06": [{"charge": "0", "unpaired_electrons": 0, "lowest_of_the_charges_tried_at_fermi_levels": "throughout the gap", "unpaired_electrons_tried_in_either_method": [0], "starts": {"HSE06": 1, "r²SCAN": 1}, "largest_force_ev_per_angstrom": 0.039}, {"charge": "−1", "unpaired_electrons": 1, "carriers": "some spread over the cell", "atoms_with_most_spin": [{"atom": "In19", "spin": 0.03, "bonds": "O at 2.09, O at 2.13, O at 2.15, O at 2.27, O at 2.35, O at 2.44 Å"}], "unpaired_electrons_tried_in_either_method": [1], "starts": {"HSE06": 6, "r²SCAN": 11}, "largest_force_ev_per_angstrom": 0.012}, {"charge": "−2", "unpaired_electrons": 0, "carriers": "some spread over the cell", "unpaired_electrons_tried_in_either_method": [0], "starts": {"HSE06": 1, "r²SCAN": 26}, "largest_force_ev_per_angstrom": 0.035}]}